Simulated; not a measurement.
{"formula": "Sr4SnTe5", "space_group": "I4/mmm", "property": "spin–orbit splittings at the band edges", "method": {"name": "r²SCAN with spin–orbit coupling", "program": "dft", "known_error": "In our tests on 11 semiconductors with no atom heavier than tellurium, r²SCAN's split-off energies were typically 5% under the measured ones (in Carrier and Wei, arXiv:cond-mat/0403409), while its gaps are usually too narrow, and its spin splittings have had only one test against measurement (Sakano et al., arXiv:1205.3005)."}, "notes": ["The bands, and so the gap, were made self-consistent with spin–orbit coupling, with no atom moved.", "The crystal has an inversion, which with time reversal keeps every level twofold, so no band's spins are split.", "Coordinates of k are in the reciprocal axes of the conventional cell.", "The remaining notes are on the crystal's structure and ground state.", "Without spin–orbit coupling, a narrow gap in r²SCAN+rVV10 of a compound of Sb, Te, Hg or Tl can be too wide as well as too narrow.", "With spin–orbit coupling a gap in r²SCAN+rVV10 is usually too narrow, so it needn't be nearer the real one than the gap without."], "values": {"r²SCAN_gap_without_the_coupling_eV": 1.03, "r²SCAN_gap_with_the_coupling_eV": 0.89, "valence_top_at": "zone-boundary point k = (0.5, 0, 0.5)", "conduction_bottom_at": "zone-boundary point k = (0.5, 0, 0.5)", "valence_spin_splitting_meV": 0, "valence_spin_splitting_coefficient_α_eV_Å": 0, "conduction_spin_splitting_meV": 0, "conduction_spin_splitting_coefficient_α_eV_Å": 0}, "structure": {"cell": {"a": 4.669, "c": 33.121}, "sites": [["Sr", "4e", 0, 0, 0.1994], ["Sr", "4e", 0, 0, 0.4011], ["Sn", "2a", 0, 0, 0], ["Te", "2b", 0, 0, 0.5], ["Te", "4e", 0, 0, 0.0978], ["Te", "4e", 0, 0, 0.3002]], "relaxed_in": "r²SCAN+rVV10", "starting_structure": "a calculated one from the Alexandria database"}, "ground_state": {"method": "r²SCAN+rVV10", "program": "dft", "energy_above_hull_meV_per_atom": 20, "magnetic_order": "none"}, "notes_on_the_results": {"notes": ["Without the coupling, neither edge is a threefold level that lies clear of the other bands, so no split-off energy is given."]}, "run_times": {"this_property": ["r²SCAN single point, 2 runs (10 atoms): 11 s (25 k-points) and 19 s (128 k-points) on 4 vCPUs (AMD EPYC).", "r²SCAN single point with band energies, 2 runs (10 atoms, 25 k-points): 13 s (bands at 14 k-points) and 25 s (bands at 50 k-points) on 4 vCPUs (AMD EPYC).", "r²SCAN+SOC single point with band energies (10 atoms, 25 k-points, with a search for the band edges over many further k-points): 19 s on 16 vCPUs (AMD EPYC).", "Together these used 9.6 vCPU-minutes."]}}